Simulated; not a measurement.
{"molecule": "YMeCl2", "what": "How dichloro(methyl)yttrium ionises, takes up an electron and breaks into ions, in the gas", "formula": "CH3Cl2Y", "ligands": {"Me": "methyl"}, "about": "Each species is calculated as one molecule in vacuum, in its lowest form found. Molecules are chosen to fill series, and some have never been made.", "series": ["The ions of MMeCl2, in the gas", "The ions of YCl2X, in the gas", "The ions of YMe₃₋ₙClₙ, in the gas", "Ions by the loss of Me from MMeCl2, in the gas", "Ions by the loss of X from YCl2X, in the gas", "Ions by the loss of Cl from MMeCl2, in the gas", "Ions by the loss of Cl from YCl2X, in the gas"], "method": {"program": "PySCF 2.15.1, with density fitting. Our own code converges most of its orbitals, by direct minimisation, moves the atoms, and does some of its sums in a faster order.", "structures": "Relaxed in ωB97X-D3(BJ) and def2-TZVP (def2-SVP on C and H past 12 atoms), with core potentials beyond Kr, and with diffuse s and p functions for an anion. Differences of its forces gave the harmonic vibrations. Hirshfeld's charges and spins rest on spherical, spin-restricted Hartree–Fock atoms in their ground configurations, with fractional fillings.", "search": "A neutral's shapes, conformers and spins were searched with the learned potential OrbMol-v2, and then with DFT. Each ion was relaxed in its likely spins, first in def2-SVP, from the neutral's structure, from forms that the potential proposed and, with up to 8 atoms, from stretched and bent ones. It's the lowest form that any start reached, even if its bonds changed. Other isomers weren't searched for, and may lie lower.", "energies": "Differences of single points on those structures, with all electrons and scalar relativity (X2C), in x2c-TZVPPall with diffuse s, p and d functions (on H, x2c-TZVPall with a diffuse s). Each electronic state is the lowest found in ωB97X-D3(BJ), and the other methods start from it. Open shells are unrestricted, and so is a singlet where that was found to lower it. The main method is ωB97M-V, whose VV10 term is added after convergence, and B2GP-PLYP is a double hybrid. Each species has the spin that is lowest in ωB97M-V, unless all three other functionals put another lower. PBE0, and r²SCAN more so, tend to spread a hole or an extra electron too widely, which makes such ions too stable. An anion counts only if it holds its electron, in ωB97M-V and at its own structure, since the energy of one that doesn't depends on the basis.", "CCSD(T)": "On BHandHLYP's determinant of the same state, in x2c-QZVPPall with diffuse s to f functions (on H, x2c-TZVPPall with diffuse s and p). The empty orbitals are cut to the natural ones with fillings over about 10⁻⁴, and MP2 adds the rest. The valence is correlated, with the outer core of groups 1 to 12 and the filled d shell of groups 13 and 14. It isn't extrapolated to a complete basis.", "shared_terms": "Every method's value includes the same spin–orbit shift, from two-component X2C with Boettger's screening, in a split-valence basis, with 30% exact and 70% non-collinear Slater exchange, whose spin part is scaled where a transition metal's spin would otherwise change. In tests that scaling itself lowered a state by up to 0.14 eV (2% of an ionisation energy), and which states had it isn't recorded. The shift can also miss much of a degenerate level's lowering, which matters most in small radicals of heavy metals. Adiabatic values and thresholds are for 0 K, with the same unscaled zero-point energies. Vertical ones have none. An affinity is positive where the anion lies below the neutral.", "neutrals_whose_search_was_refined_in_PBE0-D3(BJ)_in_dft": ["YMeCl2", "YCl2", "CH3"]}, "checks_against_measurements": ["On 24 measured vertical ionisation energies of transition metals' compounds (d⁰ and d¹⁰ halides and oxides, metallocenes and two carbonyls), ωB97M-V is off by a mean of 0.22 eV (2.3%), which passes the limit of 5% that was set beforehand, as do its trends. It had no case like this one, so this counts as unchecked.", "On 23 measured adiabatic ionisation energies of transition metals' compounds (small oxides, carbonyls, Cp compounds and three monofluorides), ωB97M-V is off by a mean of 0.22 eV (2.9%), which passes the limit of 5% that was set beforehand, as do its trends. It had no case like this one, so this counts as unchecked.", "On 36 measured adiabatic electron affinities of transition metals' compounds (mostly oxides and carbonyls, with only two halides), ωB97M-V is off by a mean of 0.20 eV (9.8%), which passes the limit of 12% that was set beforehand, as do its trends. It had no case like this one, so this counts as unchecked.", "On 14 measured vertical detachment energies (two thirds of them of metal halides' closed-shell anions), ωB97M-V is off by a mean of 0.13 eV (2.7%), but that is too few to judge. It gave no value for 1 more. Its mean signed error is -2.0%, and its largest is 0.22 eV. Its differences between related molecules are 17% off, and 5 of the 5 that are clearly not zero have the right sign. The other methods' mean errors are PBE0-D3(BJ) 11.1% on 14, r²SCAN-D4 15.0% on 14, B2GP-PLYP-D3(BJ) 5.4% on 14, CCSD(T) 1.2% on 14.", "On 16 measured thresholds of dissociative ionisation (of halomethanes, three hydrides and three carbonyls), ωB97M-V is off by a mean of 0.25 eV (2.1%), which passes the limit of 3% that was set beforehand, as do its trends. It had no case like this one, so this counts as unchecked.", "Vertical affinities and the other thresholds have no check of their own."], "check_of_the_search": "120 of these molecules, of up to 25 atoms, were drawn at random and calculated again from other starts, with twice the search. Of 63 main-group ones, 59 kept their ionisation energies and adiabatic affinity within 0.05 eV (about 0.5% of an ionisation energy), and in 1 a value changed by over 0.2 eV or only one search found the ion. Of 57 with a transition metal, 54 kept their ionisation energies and adiabatic affinity within 0.05 eV (about 0.5% of an ionisation energy), and in none a value changed by over 0.2 eV or only one search found the ion.", "check_in_a_second_code": "Psi4 1.11 repeated ωB97M-V's single points for 56 small molecules drawn at random, from its own first guess and with no search for the electronic state. Of 99 adiabatic ionisation energies and affinities, 88 agree within 0.02 eV (about 0.2% of an ionisation energy, or 1% of an affinity), and 9 differ by over 0.1 eV. In 8 of those Psi4's total energies are the higher, as they would be if it stopped in a higher state. The median difference is 0.3 meV. ", "ionisation": {"vertical_ionisation_energy": {"eV": {"ωB97M-V": 9.59, "PBE0-D3(BJ)": 9.39, "r²SCAN-D4": 9.2, "B2GP-PLYP-D3(BJ)": 9.47, "CCSD(T)": 9.55}, "agreement": "They agree on its sign, and span 0.39 eV (4% of ωB97M-V's).", "of_which_eV": {"spin–orbit": 0.0}}, "adiabatic_ionisation_energy": {"eV": {"ωB97M-V": 8.64, "PBE0-D3(BJ)": 8.5, "r²SCAN-D4": 8.35, "B2GP-PLYP-D3(BJ)": 8.54, "CCSD(T)": 8.62}, "agreement": "They agree on its sign, and span 0.29 eV (3% of ωB97M-V's).", "of_which_eV": {"zero-point": -0.02, "spin–orbit": 0.0}}, "the_ion's_relaxation_from_the_neutral's_structure_in_ωB97M-V_eV": -0.94, "the_orbital_that_is_emptied_in_ωB97M-V": {"percent_on": {"C 2p": 73, "Y 4d": 6, "Cl 3p": 4}, "rms_radius_Å": 1.5, "without_that_electron_it_is_a": "doublet"}}, "attachment": {"vertical_electron_affinity": {"eV": {"ωB97M-V": 0.99, "PBE0-D3(BJ)": 1.14, "r²SCAN-D4": 1.2, "B2GP-PLYP-D3(BJ)": 1.09, "CCSD(T)": 1.1}, "agreement": "They agree on its sign, and span 0.21 eV (21% of ωB97M-V's).", "of_which_eV": {"spin–orbit": 0.0}}, "adiabatic_electron_affinity": {"eV": {"ωB97M-V": 1.13, "PBE0-D3(BJ)": 1.26, "r²SCAN-D4": 1.3, "B2GP-PLYP-D3(BJ)": 1.24, "CCSD(T)": 1.29}, "agreement": "They agree on its sign, and span 0.17 eV (15% of ωB97M-V's).", "of_which_eV": {"zero-point": 0.01, "spin–orbit": 0.0}}, "anion's_vertical_detachment_energy": {"eV": {"ωB97M-V": 1.28, "PBE0-D3(BJ)": 1.4, "r²SCAN-D4": 1.4, "B2GP-PLYP-D3(BJ)": 1.38, "CCSD(T)": 1.43}, "agreement": "They agree on its sign, and span 0.15 eV (12% of ωB97M-V's).", "of_which_eV": {"spin–orbit": 0.0}}, "the_ion's_relaxation_from_the_neutral's_structure_in_ωB97M-V_eV": -0.13, "the_extra_electron's_orbital_in_the_relaxed_anion_in_ωB97M-V": {"percent_on": {"Y 5s": 42, "Y 4d": 30, "beyond the free atoms' filled and partly filled shells": 24}, "rms_radius_Å": 2.3, "without_that_electron_it_is_a": "singlet"}}, "breaking": {"a_threshold_is": "The least energy that an electron has to bring, for two parts at rest in their lowest forms. An ion can appear later than that, since no barrier or rate of breaking is calculated, and attachment happens only at the molecule's resonances, which aren't calculated either. A negative threshold means that the step gives out energy. To break a bond into neutrals or an ion pair, an electron usually has to excite the molecule first, which can take several eV more than the energy given. Only the breaks that are listed were calculated, and another, such as one within a ligand or the loss of H2 or HX, may need less.", "breaks": [{"parts": [{"species": "YCl2", "name": "yttrium dichloride", "spins": {"YCl2": "doublet", "YCl2⁺": "singlet", "YCl2⁻": "singlet"}, "in_ωB97M-V_eV": {"adiabatic ionisation energy": 6.56, "adiabatic electron affinity": 1.59}}, {"species": "CH3", "name": "methyl radical", "spins": {"CH3": "doublet", "CH3⁺": "singlet", "CH3⁻": "singlet"}, "in_ωB97M-V_eV": {"adiabatic ionisation energy": 9.74, "adiabatic electron affinity": 0.05}}], "thresholds": [{"bond dissociation energy at 0 K": "YMeCl2 → YCl2 + CH3", "eV": {"ωB97M-V": 2.97, "PBE0-D3(BJ)": 2.82, "r²SCAN-D4": 2.72, "B2GP-PLYP-D3(BJ)": 2.78, "CCSD(T)": 2.89}, "agreement": "They agree on its sign, and span 0.25 eV (8% of ωB97M-V's).", "of_which_eV": {"zero-point": -0.1, "spin–orbit": 0.0}}, {"dissociative ionisation": "e⁻ + YMeCl2 → YCl2⁺ + CH3 + 2 e⁻", "eV": {"ωB97M-V": 9.53, "PBE0-D3(BJ)": 9.39, "r²SCAN-D4": 9.24, "B2GP-PLYP-D3(BJ)": 9.41, "CCSD(T)": 9.53}, "agreement": "They agree on its sign, and span 0.29 eV (3% of ωB97M-V's).", "of_which_eV": {"zero-point": -0.09, "spin–orbit": 0.0}, "dissociation_energy_of_YMeCl2⁺_into_these_in_ωB97M-V_eV": 0.89}, {"dissociative ionisation": "e⁻ + YMeCl2 → YCl2 + CH3⁺ + 2 e⁻", "eV": {"ωB97M-V": 12.7, "PBE0-D3(BJ)": 12.81, "r²SCAN-D4": 12.87, "B2GP-PLYP-D3(BJ)": 12.55, "CCSD(T)": 12.7}, "agreement": "They agree on its sign, and span 0.32 eV (3% of ωB97M-V's).", "of_which_eV": {"zero-point": -0.05, "spin–orbit": 0.0}, "dissociation_energy_of_YMeCl2⁺_into_these_in_ωB97M-V_eV": 4.07}, {"dissociative attachment": "e⁻ + YMeCl2 → YCl2⁻ + CH3", "eV": {"ωB97M-V": 1.38, "PBE0-D3(BJ)": 1.46, "r²SCAN-D4": 1.53, "B2GP-PLYP-D3(BJ)": 1.26, "CCSD(T)": 1.25}, "agreement": "They agree on its sign, and span 0.28 eV (20% of ωB97M-V's).", "of_which_eV": {"zero-point": -0.11, "spin–orbit": 0.0}, "dissociation_energy_of_YMeCl2⁻_into_these_in_ωB97M-V_eV": 2.51}, {"dissociative attachment": "e⁻ + YMeCl2 → YCl2 + CH3⁻", "eV": {"ωB97M-V": 2.92, "PBE0-D3(BJ)": 2.89, "r²SCAN-D4": 2.85, "B2GP-PLYP-D3(BJ)": 2.83, "CCSD(T)": 2.84}, "agreement": "They agree on its sign, and span 0.09 eV (3% of ωB97M-V's).", "of_which_eV": {"zero-point": -0.13, "spin–orbit": 0.0}, "dissociation_energy_of_YMeCl2⁻_into_these_in_ωB97M-V_eV": 4.05}, {"ion pair": "e⁻ + YMeCl2 → YCl2⁺ + CH3⁻ + e⁻", "eV": {"ωB97M-V": 9.48, "PBE0-D3(BJ)": 9.46, "r²SCAN-D4": 9.37, "B2GP-PLYP-D3(BJ)": 9.46, "CCSD(T)": 9.48}, "agreement": "They agree on its sign, and span 0.11 eV (1% of ωB97M-V's).", "of_which_eV": {"zero-point": -0.12, "spin–orbit": 0.0}}]}, {"parts": [{"species": "YMeCl", "name": "chloro(methyl)yttrium", "spins": {"YMeCl": "doublet", "YMeCl⁺": "singlet", "YMeCl⁻": "singlet"}, "in_ωB97M-V_eV": {"adiabatic ionisation energy": 6.11, "adiabatic electron affinity": 1.19}}, {"species": "Cl", "name": "chlorine atom", "spins": {"Cl": "doublet", "Cl⁺": "triplet", "Cl⁻": "singlet"}, "in_ωB97M-V_eV": {"adiabatic ionisation energy": 12.99, "adiabatic electron affinity": 3.59}}], "thresholds": [{"bond dissociation energy at 0 K": "YMeCl2 → YMeCl + Cl", "eV": {"ωB97M-V": 5.41, "PBE0-D3(BJ)": 5.25, "r²SCAN-D4": 5.32, "B2GP-PLYP-D3(BJ)": 5.29, "CCSD(T)": 5.36}, "agreement": "They agree on its sign, and span 0.16 eV (3% of ωB97M-V's).", "of_which_eV": {"zero-point": -0.03, "spin–orbit": -0.04}}, {"dissociative ionisation": "e⁻ + YMeCl2 → YMeCl⁺ + Cl + 2 e⁻", "eV": {"ωB97M-V": 11.52, "PBE0-D3(BJ)": 11.4, "r²SCAN-D4": 11.43, "B2GP-PLYP-D3(BJ)": 11.47, "CCSD(T)": 11.56}, "agreement": "They agree on its sign, and span 0.16 eV (1% of ωB97M-V's).", "of_which_eV": {"zero-point": 0.0, "spin–orbit": -0.04}, "dissociation_energy_of_YMeCl2⁺_into_these_in_ωB97M-V_eV": 2.88}, {"dissociative ionisation": "e⁻ + YMeCl2 → YMeCl + Cl⁺ + 2 e⁻", "eV": {"ωB97M-V": 18.39, "PBE0-D3(BJ)": 18.23, "r²SCAN-D4": 18.35, "B2GP-PLYP-D3(BJ)": 18.18, "CCSD(T)": 18.26}, "agreement": "They agree on its sign, and span 0.21 eV (1% of ωB97M-V's).", "of_which_eV": {"zero-point": -0.03, "spin–orbit": -0.01}, "dissociation_energy_of_YMeCl2⁺_into_these_in_ωB97M-V_eV": 9.76}, {"dissociative attachment": "e⁻ + YMeCl2 → YMeCl⁻ + Cl", "eV": {"ωB97M-V": 4.22, "PBE0-D3(BJ)": 4.2, "r²SCAN-D4": 4.37, "B2GP-PLYP-D3(BJ)": 4.12, "CCSD(T)": 3.98}, "agreement": "They agree on its sign, and span 0.39 eV (9% of ωB97M-V's).", "of_which_eV": {"zero-point": -0.05, "spin–orbit": -0.04}, "dissociation_energy_of_YMeCl2⁻_into_these_in_ωB97M-V_eV": 5.35}, {"dissociative attachment": "e⁻ + YMeCl2 → YMeCl + Cl⁻", "eV": {"ωB97M-V": 1.82, "PBE0-D3(BJ)": 1.73, "r²SCAN-D4": 1.75, "B2GP-PLYP-D3(BJ)": 1.78, "CCSD(T)": 1.84}, "agreement": "They agree on its sign, and span 0.11 eV (6% of ωB97M-V's).", "of_which_eV": {"zero-point": -0.03, "spin–orbit": 0.0}, "dissociation_energy_of_YMeCl2⁻_into_these_in_ωB97M-V_eV": 2.95}, {"ion pair": "e⁻ + YMeCl2 → YMeCl⁺ + Cl⁻ + e⁻", "eV": {"ωB97M-V": 7.93, "PBE0-D3(BJ)": 7.88, "r²SCAN-D4": 7.86, "B2GP-PLYP-D3(BJ)": 7.96, "CCSD(T)": 8.04}, "agreement": "They agree on its sign, and span 0.18 eV (2% of ωB97M-V's).", "of_which_eV": {"zero-point": 0.0, "spin–orbit": 0.0}}]}], "notes": ["In ωB97M-V the lowest dissociative ionisation here is e⁻ + YMeCl2 → YCl2⁺ + CH3 + 2 e⁻, at 9.53 eV. It's the lowest in the other methods too.", "In ωB97M-V the lowest dissociative attachment here is e⁻ + YMeCl2 → YCl2⁻ + CH3, at 1.38 eV. It's the lowest in the other methods too."]}, "structures": [{"species": "YMeCl2", "spin": "singlet", "in_ωB97X-D3(BJ)": {"parts": [{"part": "Y", "count": 1, "Hirshfeld_charge_e": 0.91}, {"part": "Me", "count": 1, "distances_Å": {"Y–C": 2.316}, "Hirshfeld_charge_e": -0.28}, {"part": "Cl", "count": 2, "distances_Å": {"Y–Cl": 2.454}, "Hirshfeld_charge_e": -0.31}], "angles_degrees": {"C–Y–Cl": [116], "Cl–Y–Cl": [128]}, "zero_point_energy_eV": 0.958, "harmonic_wavenumbers_cm⁻¹": "47i 26 78 103 342 360 370 463 474 1188 1436 1439 3010 3076 3096", "atoms_Å": "Y 0.000 0.000 0.000; C -1.879 0.558 1.235; H -2.098 -0.159 2.036; H -2.776 0.593 0.600; H -1.803 1.550 1.699; Cl 1.017 1.815 -1.302; Cl 0.724 -2.341 0.122"}}, {"species": "YMeCl2⁺", "spin": "doublet", "⟨S²⟩_in_ωB97M-V": 0.75, "starts_relaxed": {"by the learned potential": 22, "by DFT": 8}, "in_ωB97X-D3(BJ)": {"parts": [{"part": "Y", "count": 1, "Hirshfeld_charge_e": 1.07, "Hirshfeld_spin": 0.17}, {"part": "Me", "count": 1, "distances_Å": {"Y–C": 2.649}, "Hirshfeld_charge_e": 0.29, "Hirshfeld_spin": 0.83}, {"part": "Cl", "count": 2, "distances_Å": {"Y–Cl": 2.358}, "Hirshfeld_charge_e": -0.18, "Hirshfeld_spin": 0.0}], "angles_degrees": {"C–Y–Cl": [100], "Cl–Y–Cl": [116]}, "zero_point_energy_eV": 0.941, "harmonic_wavenumbers_cm⁻¹": "36 62 75 84 234 249 293 414 436 966 1394 1398 3062 3229 3249", "atoms_Å": "Y 0.000 0.000 0.000; C -2.179 0.537 1.407; H -2.767 0.258 0.530; H -2.077 1.594 1.642; H -2.022 -0.202 2.190; Cl 0.122 -2.330 0.342; Cl -0.699 0.691 -2.144"}}, {"species": "YMeCl2⁻", "spin": "doublet", "⟨S²⟩_in_ωB97M-V": 0.75, "starts_relaxed": {"by the learned potential": 22, "by DFT": 7}, "in_ωB97X-D3(BJ)": {"parts": [{"part": "Y", "count": 1, "Hirshfeld_charge_e": 0.19, "Hirshfeld_spin": 0.92}, {"part": "Me", "count": 1, "distances_Å": {"Y–C": 2.363}, "Hirshfeld_charge_e": -0.39, "Hirshfeld_spin": 0.04}, {"part": "Cl", "count": 2, "distances_Å": {"Y–Cl": 2.519}, "Hirshfeld_charge_e": -0.4, "Hirshfeld_spin": 0.02}], "angles_degrees": {"C–Y–Cl": [108, 109], "Cl–Y–Cl": [115]}, "zero_point_energy_eV": 0.945, "harmonic_wavenumbers_cm⁻¹": "33 68 84 87 298 317 367 419 431 1131 1441 1441 2991 3064 3068", "atoms_Å": "Y 0.000 0.000 0.000; C -2.270 0.364 0.545; H -2.604 -0.303 1.352; H -2.944 0.201 -0.309; H -2.433 1.396 0.891; Cl 0.647 1.648 -1.792; Cl 0.317 -2.428 -0.597"}}], "run_times": ["ωB97X-D3(BJ) relaxations of a neutral species, with its vibrations, and its single points in four functionals and with spin–orbit coupling, and its ions at that structure, its Hartree–Fock orbitals and its dipole in small fields, in PySCF, 5 runs (1 to 7 atoms): 20 to 489 s each on 4 vCPUs (AMD EPYC).", "CCSD(T) in a quadruple-zeta basis, in PySCF, 12 runs (3 to 7 atoms): 49 to 1,023 s each on 8 vCPUs (AMD EPYC).", "search over the ions' shapes, conformers and spins, with the learned potential OrbMol-v2, 4 runs (3 to 7 atoms): 22 to 44 s each on 4 vCPUs (AMD EPYC).", "ωB97X-D3(BJ) relaxations of a cation, with its vibrations, and its single points in four functionals and with spin–orbit coupling, in PySCF, 5 runs (1 to 7 atoms): 14 to 727 s each on 4 vCPUs (AMD EPYC).", "ωB97X-D3(BJ) relaxations of an anion, with its vibrations, and its single points in four functionals and with spin–orbit coupling, in PySCF, 5 runs (1 to 7 atoms): 13 to 852 s each on 4 vCPUs (AMD EPYC).", "CCSD(T) in a quadruple-zeta basis, in PySCF, 6 runs (1 to 4 atoms): 6 to 14 s each on 4 vCPUs (AMD EPYC).", "search over shapes, conformers and spins, with the learned potential OrbMol-v2 (6 atoms): 20 s on 4 vCPUs (AMD EPYC)."]}